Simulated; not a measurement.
{"formula": "LiCuF2", "space_group": "R-3m", "property": "refractive index and optical absorption", "method": {"name": "r²SCAN by independent particles, moved to HSE06's gap, without excitons, local fields, phonons or spin–orbit coupling", "program": "dft", "known_error": "In our tests on 54 crystals with direct gaps over 1.2 eV, it missed the refractive index measured below the gap by 3% on average, while Abbe numbers were about a quarter too high, and absorption near the edge was often only half the measured."}, "notes": ["The onsets share the error of HSE06's gap. In our tests on 80 compounds of Cu or Ag, HSE06 missed the measured gap by 0.35 eV on average, and was usually too narrow.", "The remaining notes are on the crystal's structure and ground state.", "r²SCAN puts Cu's and Ag's filled d levels too high, so such a compound's gap is typically 1 to 2 eV too narrow, and can close."], "structure": {"cell": {"a": 2.873, "c": 17.393}, "sites": [["Li", "3a", 0, 0, 0], ["Cu", "3b", 0, 0, 0.5], ["F", "6c", 0, 0, 0.3952]], "relaxed_in": "r²SCAN", "starting_structure": "a calculated one from the Materials Project"}, "values": {"refractive_index_at_long_wavelengths": 1.84, "electronic_permittivity": 3.38, "refractive_index_at_589_nm": 1.91, "refractive_index_at_589_nm_by_polarisation": {"across c": 2.02, "along c": 1.65}, "birefringence_at_long_wavelengths": 0.308, "birefringence_at_589_nm": 0.373, "abbe_number": 17, "onset_of_direct_absorption_at_1_per_μm_eV": 4.82, "onset_above_band_gap_eV": 1.21, "onset_of_direct_absorption_at_10_per_μm_eV": 4.86, "direct_absorption_at_589_nm_per_μm": 0, "efficiency_of_an_ideal_solar_cell_0.5_μm_thick_by_direct_absorption_percent": 0.0}, "ground_state": {"method": "r²SCAN", "program": "dft", "energy_above_hull_meV_per_atom": 51, "magnetic_order": "none"}, "notes_on_the_results": {"notes": ["Every transition is moved up by 1.46 eV, which makes the least direct gap 4.65 eV, as in HSE06. The band gap in HSE06 is 3.62 eV, and without phonons nothing is absorbed between the two.", "The transition across r²SCAN's least direct gap, at Γ, is forbidden or nearly so: its Kane energy 2|p|²/m is under 0.01 eV. No transition at that point up to 3.0 eV higher has a mean Kane energy of 1 eV.", "Some polarisation reaches 1 per μm at 4.82 eV, and at 4.95 eV all of them do, a spread of 0.13 eV. By axis, it is first reached at 4.82 eV across c and 4.95 eV along c.", "Up to 12 eV, the mean ε₂, smoothed by 0.1 eV, has peaks of 13 at 5.3 eV and 1.5 at 9.1 eV."]}, "run_times": {"this_property": ["HSE06 single point with band energies (4 atoms, 256 k-points, bands at 2 k-points): 20 s on 16 vCPUs (AMD EPYC).", "r²SCAN single point with independent-particle optics (4 atoms, 400 k-points, 29 bands, k·p interpolation between the k-points): 14 s on 4 vCPUs (Intel Xeon).", "r²SCAN single point with independent-particle optics (4 atoms, 400 k-points, 1 k-point for the optics, 7 empty bands): 5 s on 4 vCPUs (Intel Xeon).", "Together these used 6.6 vCPU-minutes."]}}